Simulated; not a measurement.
{"material": "Pm-3m Cu₃Au(111) on Pbcn W₂C(010)", "family": "joints between two conductors", "design": {"substrate": "W2C", "film": "Cu3Au", "fit": 1}, "method": "One abrupt interface between two stoichiometric slabs in vacuum, at 0 K, with the film strained to the substrate. Indices are on the axes of each space group's standard setting. Each crystal was relaxed beforehand in r²SCAN+rVV10 in VASP. The learned potential PET-MAD ranked its faces and endings, and with D3 chose the arrangement, and but for magnetic metals and some other magnets set the film's thinning and inner displacements and each slab's far face, which DFT holds as they are. r²SCAN+rVV10 in our DFT code (PAW, 480 eV, dipole correction) relaxed up to 6 Å on each side of the interface, and the same atoms of each slab alone, for up to three pairs of endings. The values are those of the pair with the highest work of separation less the cost of its two cuts, which is the potential's less what the bare slabs gain in DFT.", "check_against_measurements": {"summary": "The works were compared with published values for 30 pairs. The 6 pairs of solid elements, whose values rest on estimated surface energies, were 0.27 J/m² off (root mean square), but the 24 of a metal on a carbide, nitride or boride, mostly measured as liquid drops and then raised by 28% (the median by which the solid metals' calculated surface energies exceed their liquids' measured surface tensions), were 1.3 J/m² too high on average, and their differences hardly beat predicting none (1.15 against 1.26 J/m²). The work functions of 41 faces, nearly all of elements, were 0.31 eV off, and 0.11 eV too low on average. Works between other compounds, and the distance, are unchecked. About a fifth of the library was added after this comparison: most of its magnets, ordered alloys and semimetals, every crystal of over 24 atoms, and those with Pr, Nd or a noble gas.", "properties": {"work of separation": {"bar": "missed, with an error in a change of 1.18 J/m², against a bar of 0.45 and 1.44 for predicting no change", "least_change_taken_as_resolved": "1.45 J/m²"}, "contact potential": {"bar": "missed, with an error in a change of 0.41 eV, against a bar of 0.30 and 0.82 for predicting no change", "least_change_taken_as_resolved": "0.45 eV"}}}, "warnings": ["Nothing tests how far the two crystals would react in time, or whether this interface could be grown. Other faces, endings or oxygen contents can give very different values."], "substrate": {"formula": "W2C", "space_group": "Pbcn", "lattice_lengths_A": [4.705, 6.063, 5.194], "face": "(010)", "cells_in_the_ending": 1, "outer_planes_before_relaxing": "W₂C, W₂C at 1.6 Å", "on_the_relaxed_bare_face": "each element's outermost atom lies at a depth of 0.0 Å for C and 0.3 Å for W", "bare_work_function_eV": 4.73}, "film": {"formula": "Cu3Au", "space_group": "Pm-3m", "lattice_lengths_A": [3.726, 3.726, 3.726], "face": "(111)", "cells_in_the_ending": 1, "outer_planes_before_relaxing": "Cu₃Au, Cu₃Au at 2.2 Å", "on_the_relaxed_bare_face": "each element's outermost atom lies at a depth of 0.0 Å for Au and 0.1 Å for Cu", "note": "The lattice lengths are the unstrained crystal's, and the bare levels the strained film's.", "bare_work_function_eV": 4.96}, "fit": "2 cells of Cu₃Au(111) on 2 of W₂C(010), with [10-1] along [001], in 48.9 Å² and 96 atoms; the film is strained by +3.1% and −1.4% in the plane and −0.5% along its normal", "values": {"work_of_separation_J_per_m2": 3.87, "shortest_distance_across_A": 1.99, "contact_potential_eV": 0.23}, "standard_errors": {"work_of_separation_J_per_m2": 0.14, "contact_potential_eV": 0.15, "shortest_distance_across_A": 0.01}, "definitions": {"work_of_separation_J_per_m2": "The energy to part the interface into two relaxed slabs, with the film still strained.", "shortest_distance_across_A": "The shortest distance between an atom of the substrate and one of the film.", "contact_potential_eV": "The film's work function less the substrate's, on the bare faces that join.", "standard_errors": "Rough allowances for tied endings, a field in a slab, charge in r²SCAN's bands or a semimetal's gap on the k-mesh. They aren't statistical, and leave out the method's own error."}, "search": ["the learned potential PET-MAD, with D3's dispersion, relaxed 32 placings of 2 pairs of endings, and has a work of separation of 3.83 J/m² for this one", "W₂C ends, before relaxing and in one cell of its face, in W₂C, W₂C at 1.6 Å", "Cu₃Au ends, before relaxing and in one cell of its face, in Cu₃Au, Cu₃Au at 2.2 Å"], "other_endings": ["in the same DFT with W₂C ending in W₂C, W₂C at 1.5 Å, which ranks 0.28 J/m² behind: contact potential +0.54 eV and work of separation 3.60 J/m², with a bare work function of 4.43 eV for W₂C and Cu–C nearest across (its joined cell's furthest atom, of Cu, moved 0.36 Å)", "another pair of endings ties with the first, in this ranking or in the potential's alone, so its values could have come first"], "bonding": "shortest distance across 1.99 Å (Cu–C, the film's atom first); contacts within 1.17 times their covalent radii and 0.7 Å of both atoms' shortest: Cu–C 4.1 per nm² at 1.99–2.00 Å, Cu–W 14.3 per nm² at 2.58–3.19 Å, Au–W 6.1 per nm² at 2.66–3.14 Å", "structure": {"cell_A": [[0.0, 5.194, 0.0], [-9.41, 0.0, 0.0], [0.0, 0.0, 38.4]], "symbols": "C W W W W C C W W W W C C W W W W C C W W W W C C W W W W C C W W W W C C W W W W C C W W W W C Cu Cu Cu Au Cu Cu Cu Au Cu Cu Cu Au Cu Cu Cu Au Cu Cu Cu Au Cu Cu Cu Au Cu Cu Cu Au Cu Cu Cu Au Cu Cu Cu Au Cu Cu Cu Au Cu Cu Cu Au Cu Cu Cu Au", "substrate_atoms": 48, "positions_from_the_learned_potential_A": [[-2.36, 3.9, 7.45], [-3.34, 2.19, 7.74], [-1.36, 0.4, 7.74], [-3.51, 4.77, 9.09], [-1.19, 3.01, 9.09], [-4.71, 1.29, 9.08], [-4.7, 3.89, 10.59], [-1.2, 0.43, 10.61], [-3.5, 2.17, 10.61], [-1.14, 3.02, 12.12], [-3.57, 4.77, 12.12], [-2.35, 1.3, 12.15], [-2.35, 3.9, 13.61], [-3.56, 2.18, 13.62], [-1.14, 0.42, 13.62], [-3.49, 4.77, 15.16], [-1.21, 3.02, 15.16], [-4.7, 1.3, 15.14], [-4.7, 3.9, 16.71], [-1.21, 0.43, 16.62], [-3.49, 2.18, 16.61], [-1.34, 3.05, 18.12], [-3.37, 4.78, 18.1], [-2.35, 1.31, 18.19], [-7.06, 3.9, 7.45], [-8.04, 2.19, 7.74], [-6.07, 0.4, 7.74], [-8.22, 4.77, 9.09], [-5.9, 3.01, 9.09], [-0.0, 1.29, 9.08], [-0.0, 3.89, 10.59], [-5.91, 0.43, 10.61], [-8.21, 2.17, 10.61], [-5.84, 3.02, 12.12], [-8.27, 4.77, 12.12], [-7.06, 1.3, 12.15], [-7.06, 3.9, 13.61], [-8.26, 2.18, 13.63], [-5.85, 0.42, 13.63], [-8.21, 4.76, 15.16], [-5.91, 3.03, 15.16], [-0.01, 1.29, 15.14], [-0.01, 3.89, 16.72], [-5.9, 0.43, 16.61], [-8.22, 2.16, 16.61], [-6.05, 3.03, 18.07], [-8.05, 4.74, 18.07], [-7.07, 1.29, 18.19], [-0.6, 1.1, 30.83], [-3.08, 2.44, 30.84], [-0.61, 3.78, 30.84], [-2.99, 5.04, 30.95], [-3.81, 1.13, 28.77], [-1.49, 5.04, 28.77], [-3.81, 3.75, 28.77], [-1.47, 2.44, 28.76], [-2.3, 3.74, 26.65], [-9.36, 2.44, 26.65], [-2.3, 1.14, 26.65], [-9.36, 5.04, 26.65], [-0.77, 1.13, 24.52], [-3.12, 2.43, 24.53], [-0.79, 3.72, 24.53], [-3.13, 5.03, 24.54], [-3.92, 1.08, 22.36], [-1.59, 5.04, 22.44], [-3.99, 3.69, 22.47], [-1.6, 2.43, 22.38], [-2.52, 3.86, 20.4], [-9.36, 2.45, 20.28], [-2.41, 1.21, 20.2], [-4.71, 2.42, 20.29], [-5.31, 3.7, 30.83], [-7.78, 5.04, 30.84], [-5.31, 1.18, 30.84], [-7.69, 2.44, 30.95], [-8.52, 3.73, 28.77], [-6.19, 2.44, 28.77], [-8.52, 1.15, 28.77], [-6.18, 5.04, 28.76], [-7.01, 1.14, 26.65], [-4.65, 5.04, 26.65], [-7.01, 3.73, 26.65], [-4.65, 2.44, 26.65], [-5.5, 3.75, 24.54], [-7.84, 5.04, 24.53], [-5.47, 1.17, 24.52], [-7.83, 2.43, 24.51], [-8.69, 3.77, 22.43], [-6.31, 2.44, 22.38], [-8.64, 1.16, 22.34], [-6.31, 5.06, 22.42], [-7.13, 1.19, 20.2], [-4.85, 5.01, 20.23], [-7.16, 3.74, 20.36], [-0.15, 5.02, 20.24]], "relaxed_positions_A": [[-2.36, 3.9, 7.45], [-3.34, 2.19, 7.74], [-1.36, 0.4, 7.74], [-3.51, 4.77, 9.09], [-1.19, 3.01, 9.09], [-4.71, 1.29, 9.08], [-4.7, 3.89, 10.59], [-1.2, 0.43, 10.61], [-3.5, 2.17, 10.61], [-1.14, 3.02, 12.12], [-3.57, 4.77, 12.12], [-2.35, 1.3, 12.15], [-2.35, 3.89, 13.61], [-3.55, 2.18, 13.63], [-1.16, 0.41, 13.63], [-3.5, 4.77, 15.17], [-1.22, 3.02, 15.18], [-4.7, 1.3, 15.15], [-4.7, 3.9, 16.74], [-1.2, 0.42, 16.63], [-3.51, 2.19, 16.62], [-1.35, 3.04, 18.15], [-3.37, 4.79, 18.13], [-2.36, 1.32, 18.23], [-7.06, 3.9, 7.45], [-8.04, 2.19, 7.74], [-6.07, 0.4, 7.74], [-8.22, 4.77, 9.09], [-5.9, 3.01, 9.09], [-0.0, 1.29, 9.08], [-0.0, 3.89, 10.59], [-5.91, 0.43, 10.61], [-8.21, 2.17, 10.61], [-5.84, 3.02, 12.12], [-8.27, 4.77, 12.12], [-7.06, 1.3, 12.15], [-7.06, 3.89, 13.61], [-8.26, 2.17, 13.64], [-5.86, 0.42, 13.64], [-8.21, 4.76, 15.17], [-5.91, 3.03, 15.17], [-0.01, 1.29, 15.14], [-0.02, 3.89, 16.74], [-5.89, 0.42, 16.63], [-8.23, 2.18, 16.62], [-6.06, 3.02, 18.09], [-8.07, 4.76, 18.08], [-7.08, 1.29, 18.21], [-0.58, 1.09, 30.86], [-3.06, 2.44, 30.87], [-0.59, 3.77, 30.86], [-2.96, 5.03, 30.98], [-3.79, 1.12, 28.8], [-1.47, 5.03, 28.8], [-3.79, 3.75, 28.8], [-1.45, 2.43, 28.79], [-2.28, 3.74, 26.68], [-9.33, 2.43, 26.67], [-2.28, 1.13, 26.68], [-9.34, 5.03, 26.68], [-0.75, 1.14, 24.55], [-3.1, 2.43, 24.55], [-0.76, 3.73, 24.55], [-3.11, 5.03, 24.57], [-3.9, 1.09, 22.39], [-1.58, 5.05, 22.47], [-3.96, 3.69, 22.49], [-1.57, 2.44, 22.4], [-2.5, 3.85, 20.41], [-9.35, 2.43, 20.29], [-2.37, 1.21, 20.22], [-4.69, 2.41, 20.3], [-5.29, 3.69, 30.86], [-7.76, 5.03, 30.87], [-5.29, 1.18, 30.86], [-7.67, 2.44, 30.98], [-8.5, 3.72, 28.8], [-6.17, 2.43, 28.8], [-8.5, 1.15, 28.8], [-6.16, 5.03, 28.79], [-6.99, 1.14, 26.68], [-4.63, 5.03, 26.67], [-6.99, 3.73, 26.68], [-4.63, 2.43, 26.68], [-5.48, 3.75, 24.56], [-7.81, 5.03, 24.57], [-5.44, 1.16, 24.54], [-7.81, 2.43, 24.54], [-8.65, 3.76, 22.45], [-6.3, 2.45, 22.4], [-8.63, 1.14, 22.37], [-6.29, 5.06, 22.43], [-7.09, 1.17, 20.21], [-4.81, 5.0, 20.26], [-7.15, 3.75, 20.36], [-0.14, 5.0, 20.28]], "largest_force_eV_per_A": 0.018}, "run_times": ["structure search with the learned potential PET-MAD and D3 (96 atoms): 146 s on 16 vCPUs (AMD EPYC).", "r²SCAN+rVV10 relaxation of a slab in our DFT code, 5 runs (48 to 96 atoms): 34 to 228 s each on 16 vCPUs (AMD EPYC, Intel Xeon).", "r²SCAN+rVV10 single point of a slab in our DFT code, 5 runs (48 to 96 atoms): 31 to 569 s each on 16 vCPUs (AMD EPYC)."]}